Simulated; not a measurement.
{"film": "amorphous In–Ga–Zn oxide (In:Ga:Zn = 3:1:2)", "defect": "one H in an oxygen vacancy", "method": "Plane-wave PAW DFT in VASP 6.6.1, with the potentials In_d, Ga_d_GW, Zn, O and H, at 450 eV, in a periodic amorphous cell of about 72 metal atoms, made self-consistent at the one k-point (¼, ¼, ¼). Each run begins with a rough one in PBEsol, which in a charged cell gives a BRMIX warning, as it starts from neutral atoms. Every run is a single point at a structure that r²SCAN relaxed in our DFT code, in a cell that a learned potential had quenched. A defect's structure is a minimum from a search about one site. It needn't be the lowest there, nor its charge the stable one. The cell has one defect for about 100 O, and a uniform background cancels any charge. Its O are matched to the perfect film's by the least movement, which also names any vacant site, and a distance from the defect is from the nearest of that site and its H. r²SCAN and LAK are meta-GGAs, and HSE06 is a screened hybrid. A quadrupole coupling, as NMR sees it, is C_Q = eQV_zz/h, where V_zz is the largest principal value in size of the electric field gradient at the nucleus, with the atoms at rest and no spin. η is that tensor's asymmetry, from 0 to 1, and near 1 the sign of C_Q means little. Q is 2.85783 for ²H, −25.58 for ¹⁷O, 772 for ¹¹⁵In, 107 for ⁷¹Ga and 122 for ⁶⁷Zn, in mb (Pyykkö, Mol. Phys. 116, 1328, 2018), the last good to 8%. The cores are frozen, so their polarisation is left out. The atoms described are any H, any hydroxyl's O, the nearest metal to any H on metal and, where electrons are trapped, the nearby metal or pair of metals whose spheres gain most s electrons in r²SCAN. Beside an H, those must also match the metals that hold the electrons in our DFT code. If that leaves no O or no metal, the most changed one is added, which is that within 4 Å whose 1s level the defect moves most, up or down. In, Ga and Zn count as bonded to O within 2.65, 2.35 and 2.5 Å, and to H within 2.45, 2.2 and 2.25, and H to O within 1.3.", "film's_making": "The film is modelled by 7 cubic, periodic and stoichiometric cells of 168 atoms, with no surface and no hydrogen of their own. A learned potential cooled each from a melt, at 10 K/ps from 1,900 to 700 K, at no pressure. 1 more of this film's cells was dropped for beginning to crystallise. r²SCAN relaxed the cells to zero pressure, though a cube keeps a shear stress of about 1 GPa, and aged them: it put a vacancy (neutral, and +2) or a proton at each O, or a hydride beside each metal atom, relaxed, undid that and relaxed again, and kept any form that was over 0.04 eV lower with no O–O or metal–metal bond. A wider search can still find lower ones. A sputtered or ALD film isn't made so, and its structure may differ.", "known_errors": "Against PySCF's r²SCAN with all electrons in 11 small molecules, the gradients at In, Ga and Zn were on average 10 to 12% too small with the usual potentials, and 2 to 4% with semicore ones, which free the next s and p shells. With either they were about 4% too small at O, and 3% too large at H. In four cells of amorphous InGaZnO₄, semicore potentials raised In's by 10%, Ga's by 9% and Zn's by 4%. No value here is corrected for that. In five defects' cells with the usual potentials, a cutoff of 600 eV or four k-points moved an element's in r²SCAN by under 1% on average. No larger cell was tried, and no second code has repeated a film.", "lab_check": "Against seven measured couplings of Zn, Ga and O in crystalline oxides and hydroxides, r²SCAN's median miss was 20%, which misses our bar of 15%, LAK's 20% and HSE06's 18%. r²SCAN's were 20 to 26% too small at three Ga, 43% at the one Zn, and up to 17% too large at three O. With semicore potentials, which we tried afterwards, its median miss was 18%. We found none at In or H, or in a film.", "series": "Quadrupole couplings: single H atoms in oxygen vacancies in amorphous In–Ga–Zn oxide (In:Ga:Zn = 3:1:2)", "cell": {"name": "cell 6, site 90", "atoms_with_no_defect": "In36 Ga12 Zn24 O96", "side_Å": 12.86, "film's_density_g/cm³": 6.19}, "charge": "+1", "hydrogen_is": "H on metal", "metals_about_the_vacant_site_in_the_perfect_film": "In3", "atoms_within_4_Å_of_the_defect_or_described_below,_by_their_numbers_in_this_cell,_xyz_in_Å": "the vacant site: -0.43 0.11 -0.34; H 167: 0.00 0.00 0.00; In 9: 1.31 -1.14 -0.70; In 26: -0.26 2.06 0.30; O 150: -2.22 1.86 -0.34; In 2: -2.30 0.81 -2.06; O 132: -2.59 -1.29 -1.17; O 126: 0.68 2.41 -1.57; O 149: 2.86 0.30 -0.56; O 117: -0.79 0.58 -3.48; O 130: 1.53 2.44 1.42; O 78: 2.15 -2.34 0.75; O 102: 2.36 0.04 2.39; Zn 63: -1.44 -2.82 -1.61; O 111: 1.77 -0.69 -2.79; O 159: 0.49 -2.94 -1.58; Zn 65: 1.16 1.25 -3.19; Zn 57: 2.60 2.39 -0.75; Zn 66: 1.80 -1.86 2.59; O 161: -1.68 1.02 3.13; Ga 47: 3.58 0.48 1.08; Ga 40: -3.85 -1.56 0.17; O 140: -3.90 -0.25 1.52", "nuclei": [{"nucleus": "²H of atom 167", "is": "an H on metal", "neighbours_(and_how_many_O_each_metal_has)": "In at 1.87 Å (4 O), In at 2.10 Å (4 O); nearest O at 2.91 and 2.93 Å", "C_Q_MHz": {"r²SCAN": 0.05, "LAK": 0.052, "HSE06": 0.052}, "η": {"r²SCAN": 0.16, "LAK": 0.15, "HSE06": 0.15}}, {"nucleus": "¹⁷O of atom 117", "is": "the most changed O within 4 Å", "neighbours_(and_how_many_O_each_metal_has)": "Ga at 1.88 Å (5 O), Zn at 2.08 Å (5 O), In at 2.09 Å (5 O), Zn at 2.19 Å (5 O)", "from_the_defect_Å": 3.2, "in_the_perfect_film": "Ga at 1.92 Å (5 O), Zn at 2.07 Å (4 O), In at 2.14 Å (5 O), Zn at 2.22 Å (5 O)", "moved_from_there_Å": 0.23, "in_the_perfect_film_in_r²SCAN": {"C_Q_MHz": 3.1, "η": 0.62}, "C_Q_MHz": {"r²SCAN": 3.51, "LAK": 3.33, "HSE06": 3.63}, "η": {"r²SCAN": 0.77, "LAK": 0.78, "HSE06": 0.81}}, {"nucleus": "¹¹⁵In of atom 9", "is": "the nearest metal to an H on metal", "neighbours": "O at 2.06, 2.12, 2.16 and 2.18 Å; H at 1.87 Å; nearest metal Zn at 3.08 Å", "from_the_defect_Å": 1.87, "in_the_perfect_film": "O at 2.08, 2.10, 2.12, 2.18 and 2.19 Å; nearest metal Zn at 3.04 Å", "moved_from_there_Å": 0.12, "in_the_perfect_film_in_r²SCAN": {"C_Q_MHz": 127, "η": 0.55}, "C_Q_MHz": {"r²SCAN": 97, "LAK": 97, "HSE06": 106}, "η": {"r²SCAN": 0.79, "LAK": 0.79, "HSE06": 0.76}}], "other_atoms_within_4_Å": {"columns": "the atom (and its neighbours), its distance from the defect in Å, C_Q in MHz in the perfect film in r²SCAN, the same here in r²SCAN, LAK and HSE06, and η here in r²SCAN", "rows": ["In 26 (4 O and 1 H, was 5 O) 2.05 -233 281 277 299 0.62", "O 150 (In2Zn, was In3Zn) 2.50 -1.71 5.75 5.27 6.01 0.25", "In 2 (5 O) 2.64 116 -192 -191 -204 0.81", "O 132 (InGaZn2) 2.71 3.97 -3.77 -3.62 -3.89 0.95", "O 126 (In2Zn2) 2.83 2.72 -2.57 -2.42 -2.73 0.70", "O 149 (In2GaZn) 2.93 -2.02 -1.93 -1.78 -2.05 0.74", "O 130 (In2Zn2) 3.21 3.82 3.94 3.82 4.00 0.53", "O 78 (InGaZn) 3.26 5.11 5.02 4.70 5.24 0.73", "O 102 (GaZn3) 3.36 -3.28 -3.39 -3.35 -3.46 0.68", "Zn 63 (4 O) 3.36 -20.2 24.9 25.4 25.4 0.75", "O 111 (In2Zn2) 3.37 2.41 2.24 2.22 -2.28 0.95", "O 159 (In2Zn2) 3.37 1.61 -1.79 -1.72 -1.90 0.56", "Zn 65 (5 O) 3.46 -6.7 6.5 6.7 6.5 0.20", "Zn 57 (6 O) 3.61 15.8 14.5 14.9 14.5 0.28", "Zn 66 (4 O) 3.67 -20.9 -21.1 -21.3 -22.1 0.74", "O 161 (InGaZn) 3.70 3.97 3.74 3.41 3.95 0.66", "Ga 47 (4 O) 3.77 25.5 24.5 24.4 25.3 0.60", "Ga 40 (4 O) 3.85 8.6 -8.8 -8.8 -9.3 0.85", "O 140 (InGa2) 3.96 5.17 5.79 5.43 5.99 0.36"]}, "run_times": ["r²SCAN ground state, with core levels and field gradients, in VASP, 2 runs (168 atoms): 593 to 914 s each on 16 vCPUs (Intel Xeon).", "LAK ground state, with core levels and field gradients, in VASP (168 atoms): 972 s on 16 vCPUs (AMD EPYC).", "HSE06 ground state, with core levels and field gradients, in VASP (168 atoms): 3,190 s on 16 vCPUs (AMD EPYC)."]}